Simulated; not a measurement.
{"formula": "BiSI", "space_group": "Pnma", "property": "the gap's shift by zero-point motion and by warming, and its slope", "method": {"name": "the gap with temperature, starting from the crystal as relaxed in r²SCAN+rVV10", "program": "VASP 6.6.1; our DFT code; the learned potential PET-OMAD", "settings": {"functional": "r2SCAN"}, "run_in": "r²SCAN", "in_general": "Second-order perturbation theory (Allen, Heine and Cardona, non-adiabatic) shifts the ground state's band edges by PBEsol's or r²SCAN's harmonic phonons, corrected for long polar waves. Thermal expansion comes from a learned potential, which relaxes the crystal itself, and its effect from the ground state's method. Anharmonicity, spin–orbit coupling and excitons are omitted. PBE's zero-point shifts mostly lie within 25% of measured ones (Miglio and others, 2020), and slopes are usually too gentle. A run that names no functional takes r²SCAN where the tool allows that for the crystal, and otherwise PBEsol. In our tests on 15 crystals, r²SCAN's zero-point shifts were 40% over measured ones at the median. PBEsol's shifts are ABINIT's or Quantum ESPRESSO 7.5's, with our own pseudopotentials. r²SCAN's are VASP's, from displaced supercells. Our scripts join the sums and work out α, the expansion, supercells' force constants and, outside ABINIT, the longest waves."}, "structure": {"cell": {"a": 8.578, "b": 4.174, "c": 10.357}, "sites": [["Bi", "4c", 0.1298, 0.25, 0.1232], ["S", "4c", 0.3409, 0.25, 0.4521], ["I", "4c", 0.5094, 0.25, 0.8287]], "relaxed_in": "r²SCAN+rVV10", "starting_structure": "a measured one from the Crystallography Open Database"}, "values": {"zero-point_shift_of_the_gap_with_r²SCAN's_phonons_in_meV": null, "shift_of_the_gap_at_300_K_from_the_static_crystal's_with_r²SCAN's_phonons_in_meV": null, "change_of_the_gap_with_temperature_near_300_K_with_r²SCAN's_phonons_in_meV/K": null, "change_of_the_gap_with_temperature_near_300_K_at_a_fixed_lattice_with_r²SCAN's_phonons_in_meV/K": -0.706, "zero-point_shift_of_the_gap_at_a_fixed_lattice_with_r²SCAN's_phonons_in_meV": -105, "shift_of_the_gap_at_300_K_at_a_fixed_lattice_with_r²SCAN's_phonons_in_meV": -270, "band_gap_at_300_K_with_r²SCAN's_phonons_in_eV": null, "Fröhlich_coupling_α_of_the_more_strongly_coupled_carrier_with_r²SCAN's_phonons": 3.1}, "notes_on_the_results": {"notes": ["The gap with temperature, by the non-adiabatic theory of Allen, Heine and Cardona in VASP, with r²SCAN's electrons and harmonic phonons in the ground state's own cell. Between the ground state's band edges this calculation has a gap of 2.10 eV.", "At a fixed lattice, zero-point motion moves the valence edge (at a point near k = (0, 0, 0.41)) by +58 meV and the conduction edge (at a point near k = (0.25, 0, 0.42)) by −47, and so the gap by −105. At 300 K these are +155, −115 and −270 meV.", "For comparison, the long-range field of polar phonons alone would bind a hole by 47 meV (α = 3.1, with ⟨√m⟩² = 1.4 electron masses), and an electron by 25 meV (α = 1.6, with ⟨√m⟩² = 0.4 electron masses). That is Fröhlich's αħω, with ε∞ = 8.7, ε₀ = 39.5 and a mean polar phonon of 15 meV. The Born charges and ε∞ are by perturbation theory in our DFT code, with r²SCAN.", "The phonons' mean energy is 16 meV. The atoms' root mean square displacements along one axis at 0 and 300 K are, in pm: S 5.4 and 13.1; I 4.6 and 14.3; Bi 4.0 and 14.1.", "The thermal expansion is left out, since in the learned potential PET-OMAD, which relaxes the structure in place of DFT, some modes change so steeply with strain that the approximation fails by 300 K, as it does near a soft mode or in a very anharmonic crystal. Taken at face value it gives a mean linear coefficient of 33.0 × 10⁻⁶/K.", "Without the expansion there are no totals. At a fixed lattice, the gap changes by −0.706 meV/K near 300 K.", "The phonons were calculated in one supercell, of 96 atoms and with one wave vector for its electrons, and interpolated to a mesh of 10×18×10, with a correction for longer polar waves. Halving that mesh moves the shifts at 0 and 300 K by 20 and 3 meV, and the slope by 0.10 meV/K. Another valley lies close to the valence edge, and may shift differently. The sum's broadening, of 20 meV, makes the polar phonons' part of the slope a tenth or two too steep. The conduction edge's shift was taken 0.04 Å⁻¹ from it, at the nearest point that the sums' meshes hold, which makes it less sure. A few long sound waves come out imaginary or next to zero from the interpolation, and the imaginary ones are left out. Spin–orbit coupling is left out, which with I and Bi can change an edge and its shift."]}, "run_times": {"this_calculation": ["Our DFT code, r²SCAN single point (12 atoms, 40 k-points): 12 s on 4 vCPUs (Intel Xeon).", "Our DFT code, r²SCAN DFPT permittivity and Born charges with their ground state (12 atoms, 40 k-points, further k-points of its own for the field's response): 77 s on 16 vCPUs (AMD EPYC).", "The learned potential PET-OMAD, relaxation, and quasi-harmonic phonons in supercells (12-atom unit cell): 62 s on 4 vCPUs (Intel Xeon).", "Our DFT code, r²SCAN+rVV10 single point with band energies, 5 runs (12 atoms, 36 k-points): from 8 s (bands at 1 k-point) to 12 s (bands at 14 k-points) on 4 vCPUs (Intel Xeon), summing to 50 s."]}}